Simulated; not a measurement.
{"formula": "K2Pb2Te2Se", "space_group": "C2/m", "property": "band gap", "method": {"name": "HSE06, without phonons or spin–orbit coupling, but for the values that name the coupling", "program": "dft", "known_error": "In our tests on 56 compounds of Tl, Pb or Bi, HSE06 without spin–orbit coupling missed the measured gap by 0.5 eV on average, and was usually too wide."}, "notes": ["HSE06's band edges were sought on its k-mesh, at points where the ground state's bands lie at or near their edges, and where its own levels pointed to a narrower gap. So a place that symmetry doesn't fix is usually taken from those bands, and is only rough.", "The change that spin–orbit coupling makes to the gap is from HSE06 made self-consistent with it.", "The gap with the coupling is the one to compare with measurement.", "In our tests on 16 gaps under 4 eV, HSE06 with the coupling was 0.2 eV narrower than measured on average, and it can be 1 eV narrower in an ionic crystal.", "Coordinates of k are in the reciprocal axes of the conventional cell."], "structure": {"cell": {"a": 16.015, "b": 4.721, "c": 8.059, "beta": 116.21}, "sites": [["K", "4i", 0.4721, 0, 0.2476], ["Pb", "4i", 0.1952, 0, 0.2684], ["Te", "4i", 0.1538, 0, 0.602], ["Se", "2a", 0, 0, 0]], "relaxed_in": "r²SCAN+rVV10", "starting_structure": "a calculated one from the Alexandria database"}, "values": {"band_gap_eV": 1.16, "gap_type": "indirect", "valence_top_at": "near k = (0.97, 0.09, 0.02)", "conduction_bottom_at": "zone-boundary point k = (0, 0, 0.5)", "least_direct_gap_eV": 1.38, "least_direct_gap_at": "zone-boundary point k = (1, 0, 0)", "band_gap_with_spin_orbit_eV": 0.63, "least_direct_gap_with_spin_orbit_eV": 0.91}, "ground_state": {"method": "r²SCAN+rVV10", "program": "dft", "energy_above_hull_meV_per_atom": 94, "band_gap_eV": 0.86, "band_gap_with_spin_orbit_eV": 0.44, "magnetic_order": "none"}, "run_times": {"this_property": ["HSE06 single point with band energies, 2 runs (7 atoms): 7 s (16 k-points, bands at 3 k-points) and 25 s (72 k-points, bands at 6 k-points) on 16 vCPUs.", "HSE06+SOC single point with band energies (7 atoms, 16 k-points, bands at 3 k-points): 62 s on 16 vCPUs (Intel Xeon).", "Together these used 25 vCPU-minutes."]}}